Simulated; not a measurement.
{"formula": "Ca2Ir2InSn3", "space_group": "Cm", "property": "surface energy and work function", "of": {"face": "(0 0 1)", "terminations": ["Sn, with CaIr at 1.57 Å beneath it as cut", "In, with CaIr at 1.56 Å beneath it as cut"]}, "method": {"name": "r²SCAN on a slab", "program": "dft", "known_error": "In our r²SCAN tests, work functions were 0.2 eV too low on average and up to 0.7 (37 faces of 16 crystals), and five elements' mean surface energies within 21% of measurement; compounds' are untested."}, "notes": ["The surface stress is rough: in our test on one face of a metal, it went from 0.8 to 1.9 N/m with the mesh and the thickness.", "The slab's two sides differ, so its energy and stress are their means, and any pair of numbers is in the order of the terminations.", "The slab is bare and stoichiometric. A learned potential (PET-OMat) chose its cut and starting positions, from which r²SCAN relaxed it, with its middle held. A reconstruction may have been missed, and no other thickness was tried.", "The values leave out spin–orbit coupling."], "values": {"mean_surface_energy_J_per_m2": 1.03, "work_function_eV": [4.15, 3.98], "mean_tensile_surface_stress_averaged_over_directions_N_per_m": 0.8, "outer_atoms_move_out_from_slab_middle_A": [{"Sn": -0.11}, {"In": -0.02}]}, "structure": {"cell": {"a": 10.799, "b": 4.354, "c": 7.58, "beta": 90.33}, "sites": [["Ca", "2a", 0, 0, 0], ["Ca", "2a", 0.1354, 0, 0.5013], ["Ir", "2a", 0.279, 0, 0.9974], ["Ir", "2a", 0.8549, 0, 0.5085], ["In", "2a", 0.4257, 0, 0.2985], ["Sn", "2a", 0.4218, 0, 0.7012], ["Sn", "2a", 0.7116, 0, 0.8014], ["Sn", "2a", 0.7183, 0, 0.2058]], "relaxed_in": "r²SCAN", "starting_structure": "a calculated one from the Open Quantum Materials Database", "slab": {"atoms": 16, "thickness_A": 15.2, "surface_cell": {"a": 4.35, "b": 5.82, "gamma": 112.0}}}, "ground_state": {"method": "r²SCAN", "program": "dft", "energy_above_hull_meV_per_atom": 0, "magnetic_order": "none"}, "notes_on_the_results": {"notes": ["The cut breaks 12.8 In–Sn (3.20 to 3.24 Å), 8.5 Ca–In (3.24 Å), 8.5 Ca–Sn (3.25 Å), 4.3 Ir–In (2.77 Å) and 4.3 Ir–Sn (2.72 Å) bonds per nm², for the two new faces together.", "Another cut of this face gives 0.97 J/m², as the mean of its two sides."]}, "run_times": {"this_property": ["The learned potential PET-OMat, first guess at the structure, which DFT may not use (8 atoms): 10 s on 4 vCPUs (Intel Xeon).", "The learned potential PET-OMat, screening and relaxations of candidate slabs, 3 runs (at most 112 atoms): from 31 s (1 face) to 1.9 min (14 faces) on 16 vCPUs (Intel Xeon), summing to 3.1 min.", "r²SCAN relaxation in a fixed cell, 4 runs (cell with vacuum, 5 steps): from 26 s (16 atoms, 81 k-points) to 2.0 min (40 atoms, 20 k-points) on 16 vCPUs, summing to 5.4 min.", "r²SCAN single point, 7 runs: from 21 s (8 atoms, 1,521 k-points) to 2.6 min (40 atoms, 48 k-points, cell with vacuum) on 16 vCPUs, summing to 6.9 min.", "Together these used 4.1 vCPU-hours.", "These runs were for 4 cuts of its faces together."]}}